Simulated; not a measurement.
{"formula": "MgNiIr4Ga2", "space_group": "P4/mmm", "property": "plasma frequency and Fermi velocity", "method": {"name": "r²SCAN", "program": "The DFT code and BoltzTraP2 26.3.1", "known_error": "In our tests on 28 metals, its plasma frequencies missed the measured ones by 13% in the median and were mostly too high, most of all in the magnets Fe and FeSn, at 1.7 and 2.6 times the measured."}, "notes": ["BoltzTraP2 interpolated the bands from 189 irreducible k-points. The sums over the Fermi surface are at 300 K, without spin–orbit coupling. The plasma frequency is Drude's, unscreened. All electrons are taken to have one mean free path λ, which isn't calculated. Correlations that make electrons heavier are left out.", "These are the figures of the magnetic order that is given, and can change much with that order.", "The remaining notes are on the crystal's structure and ground state.", "r²SCAN can give a metal moments that are too large, or that the real one lacks, and can choose the wrong order."], "values": {"plasma_frequency_eV": 4.69, "rms_fermi_velocity_1e5_m_per_s": 5.99, "resistivity_times_mean_free_path_1e-16_ohm_m2": 16.3, "lowest_plasma_frequency_eV": 4.28, "highest_plasma_frequency_eV": 4.88, "resistivity_times_mean_free_path_along_best_axis_1e-16_ohm_m2": 15.1, "resistivity_times_mean_free_path_along_worst_axis_1e-16_ohm_m2": 19.2, "spin_polarisation_of_current_percent": 54}, "structure": {"cell": {"a": 4.252, "c": 6.024}, "sites": [["Mg", "1a", 0, 0, 0], ["Ni", "1d", 0.5, 0.5, 0.5], ["Ir", "4i", 0, 0.5, 0.2597], ["Ga", "1b", 0, 0, 0.5], ["Ga", "1c", 0.5, 0.5, 0]], "relaxed_in": "r²SCAN", "starting_structure": "a calculated one from the Open Quantum Materials Database"}, "ground_state": {"method": "r²SCAN", "program": "dft", "energy_above_hull_meV_per_atom": 27, "magnetic_order": "ferromagnetic"}, "notes_on_the_results": {"notes": ["The plasma frequency is 4.88 eV in the ab plane and 4.28 along c, with a root mean square of 4.69.", "The resistivity times λ is 15.1 × 10⁻¹⁶ Ω m² in the ab plane and 19.2 along c, with a harmonic mean of 16.3.", "The mean plasma frequency is 4.12 eV for the majority spin and 2.25 eV for the minority spin, which add in squares. In these sums the two spins have 0.12 and 0.20 states per eV and atom, with root-mean-square velocities of 8.42 and 3.68 × 10⁵ m/s. With one relaxation time, the current's spin polarisation is 54%, in favour of the majority spin."]}, "run_times": {"this_property": ["r²SCAN single point with band energies, 3 runs (8 atoms, 768 k-points, spin-polarised): from 14 s (bands at 75 k-points) to 17 s (bands at 320 k-points) on 16 vCPUs (AMD EPYC), summing to 45 s.", "BoltzTraP2, band interpolation and Boltzmann transport, 2 runs (8 atoms, 11 bands): 27 s (189 irreducible k-points) and 28 s (75 irreducible k-points) on 4 vCPUs (AMD EPYC).", "Together these used 16 vCPU-minutes."]}}